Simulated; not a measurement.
{"formula": "CeNiSn", "space_group": "Pnma", "property": "magnetic ground state among collinear orders", "method": {"name": "r²SCAN", "program": "dft", "known_error": "On compounds of Ce, Yb and the actinides in our tests, it told rightly whether a magnet has a net moment or is an antiferromagnet in 29 of 41, and gave moments to 30 of 43 that have no magnetic order."}, "notes": ["The moments are spins alone, and a site's is that within a sphere whose radius is about 0.4 of its atom's shortest bond.", "The values with spin–orbit coupling rest on a further run, with no atom moved and the spins started along c. All the others leave it out.", "A real form can lie above another if it is made at high pressure or temperature. DFT can also misrank two forms, as r²SCAN puts rutile above anatase, and hcp Co above bcc.", "r²SCAN leaves the 4f electron of trivalent Ce at the Fermi level, which can make an insulator a metal. A partly filled 4f shell has several states in r²SCAN, and a calculation can end in one that is up to 0.1 eV per atom above the lowest.", "r²SCAN can give a metal moments that are too large, or that the real one lacks, and can choose the wrong order.", "The moment on Ce is the spin alone, without the orbital moment, which opposes the spin and is usually larger."], "caution": "Some of these results are doubtful; see the notes after them.", "values": {"magnetic_order": "antiferromagnetic", "kind_of_order_is_decided_in_this_method": false, "net_moment_μB_per_formula_unit": 0.0, "site_moments_μB": {"Ce": [0.87, -0.87], "Ni": [0.07, -0.07]}, "with_spin_orbit": {"sizes_of_spin_moments_μB": {"Ce": 0.85}}, "without_it_on_the_same_k_points": {"sizes_of_spin_moments_μB": {"Ce": 0.87}}, "list_of_orders": [{"order": "the ground state's order (spins opposed in none of the Ce–Ce pairs at 3.70 Å, half at 3.88 Å and all at 7.38 Å)", "energy_meV_per_magnetic_atom": -2.5}, {"order": "spins opposed in half of the Ce–Ce pairs at 3.70 Å, half at 3.88 Å and all at 7.38 Å", "energy_meV_per_magnetic_atom": -0.5}, {"order": "spins opposed in half of the Ce–Ce pairs at 3.70 Å, none at 3.88 Å and all at 7.38 Å", "energy_meV_per_magnetic_atom": -0.5}, {"order": "parallel spins", "energy_meV_per_magnetic_atom": 0}, {"order": "spins opposed in all of the Ce–Ce pairs at 3.70 Å, half at 3.88 Å and all at 7.38 Å", "energy_meV_per_magnetic_atom": 5.8}]}, "structure": {"cell": {"a": 7.575, "b": 4.642, "c": 7.377}, "sites": [["Ce", "4c", 0.0264, 0.25, 0.1935], ["Ni", "4c", 0.312, 0.25, 0.9258], ["Sn", "4c", 0.1809, 0.25, 0.5973]], "relaxed_in": "r²SCAN", "starting_structure": "a measured one from the Crystallography Open Database"}, "measured": ["Measurements find no magnetic order among its Ce atoms (quoted by Zheng et al., arXiv:2603.02747, 2026)."], "ground_state": {"method": "r²SCAN", "program": "dft", "energy_above_hull_meV_per_atom": 27}, "notes_on_the_results": {"notes": ["By their coarse meshes of k-points, the list's energies can be several meV off.", "The crystal lies 27 meV per atom above another structure of this formula, one built by analogy with a form of ThNiSn, in space group F-43m.", "The magnetic order is undecided, since the lowest states are too close to rank with confidence. One of them has a net moment of 0.9 μB per formula unit, and the values are for another. Spins are parallel out to 3.70 Å, and opposed in half of the Ce–Ce pairs at 3.88 Å and in none at 4.64 Å. The spins form (101) layers 2.0 to 3.2 Å apart, two up and two down.", "This is the lowest state found from 14 collinear starts. The list's distances and energies, per Ce, are from rougher runs with fewer k-points, on the structure relaxed from parallel spins. With the full k-points, and relaxed only where that promised a gain, this state lies 3.3 meV per Ce below parallel spins. Relaxing this order promised next to no gain, so its structure is the one to which the parallel start relaxed. The list leaves out further states, from +0.2 up."]}}